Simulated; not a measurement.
{"formula": "Ba4Ni3CoS8", "space_group": "Amm2", "property": "electric field gradients and quadrupole couplings", "method": {"name": "r²SCAN", "program": "our DFT code", "known_error": "In our tests on 74 crystals, none a known magnet or with a U, 83 quadrupole couplings lay typically 10% from the measured ones, but small ones can be far off, and in four salts with nearly degenerate d orbitals Fe's Mössbauer splittings were mostly 1.6 to 3 times too large."}, "notes": ["The gradients are for atoms at rest. Vzz is the tensor's principal value of largest size. A coupling is the size of eQVzz/h, for the isotope's tabulated quadrupole moment Q (Stone, IAEA, INDC(NDS)-0833, 2021). A site's number counts its element's sites in the structure's order.", "The gradients are those of the magnetic state, whose order, uneven filling of the orbitals or slight distortion can give a site a gradient or an asymmetry that the structure's symmetry forbids. Where it makes a site's atoms differ, the largest is given. An NQR line leaves out the hyperfine field of that order, which would split it.", "The remaining notes are on the crystal's structure and ground state.", "Without a U, r²SCAN can turn an insulating sulfide or selenide with moments into a metal, as r²SCAN did GaV₄S₈ in our tests, though most such metals had no gap in HSE06 either.", "r²SCAN can give a metal moments that are too large, or that the real one lacks, and can choose the wrong order."], "caution": "Some of these results are doubtful; see the notes after them.", "structure": {"cell": {"a": 4.514, "b": 9.005, "c": 17.783}, "sites": [["Ba", "2a", 0, 0, 0], ["Ba", "2a", 0, 0, 0.4985], ["Ba", "4e", 0.5, 0.247, 0.1957], ["Ni", "2a", 0, 0, 0.3066], ["Ni", "4e", 0.5, 0.2508, 0.89], ["Co", "2a", 0, 0, 0.8038], ["S", "2a", 0, 0, 0.1769], ["S", "2a", 0, 0, 0.6762], ["S", "2b", 0.5, 0, 0.3479], ["S", "2b", 0.5, 0, 0.8489], ["S", "4d", 0, 0.2492, 0.8488], ["S", "4e", 0.5, 0.2497, 0.5195]], "relaxed_in": "r²SCAN", "starting_structure": "a calculated one from the Alexandria database"}, "values": {"sites": {"Ba1": {"Vzz_1e21_V_per_m2": 5.57, "asymmetry": 0.14, "isotope": "137Ba", "quadrupole_coupling_size_MHz": 31.8, "highest_NQR_line_MHz": 15.9}, "Ba2": {"Vzz_1e21_V_per_m2": 5.35, "asymmetry": 0.19, "isotope": "137Ba", "quadrupole_coupling_size_MHz": 30.5, "highest_NQR_line_MHz": 15.3}, "Ba3": {"Vzz_1e21_V_per_m2": 5.1, "asymmetry": 0.21, "isotope": "137Ba", "quadrupole_coupling_size_MHz": 29.1, "highest_NQR_line_MHz": 14.7}, "Ni1": {"Vzz_1e21_V_per_m2": 1.3, "asymmetry": 0.63, "isotope": "61Ni", "quadrupole_coupling_size_MHz": 5.09, "highest_NQR_line_MHz": 2.71}, "Ni2": {"Vzz_1e21_V_per_m2": -1.01, "asymmetry": 0.63, "isotope": "61Ni", "quadrupole_coupling_size_MHz": 3.97, "highest_NQR_line_MHz": 2.11}, "Co": {"Vzz_1e21_V_per_m2": 5.32, "asymmetry": 0.86, "Vzz_axis": "along c (towards a neighbouring S)", "isotope": "59Co", "quadrupole_coupling_size_MHz": 54.0, "highest_NQR_line_MHz": 10.7}, "S1": {"Vzz_1e21_V_per_m2": 6.77, "asymmetry": 0.02, "isotope": "33S", "quadrupole_coupling_size_MHz": 11.4, "highest_NQR_line_MHz": 5.68}, "S2": {"Vzz_1e21_V_per_m2": 4.18, "asymmetry": 1.0, "isotope": "33S", "quadrupole_coupling_size_MHz": 7.01, "highest_NQR_line_MHz": 4.04}, "S3": {"Vzz_1e21_V_per_m2": 1.63, "asymmetry": 0.85, "isotope": "33S", "quadrupole_coupling_size_MHz": 2.74, "highest_NQR_line_MHz": 1.53}, "S4": {"Vzz_1e21_V_per_m2": 1.96, "asymmetry": 0.77, "isotope": "33S", "quadrupole_coupling_size_MHz": 3.29, "highest_NQR_line_MHz": 1.8}, "S5": {"Vzz_1e21_V_per_m2": 1.87, "asymmetry": 0.91, "isotope": "33S", "quadrupole_coupling_size_MHz": 3.14, "highest_NQR_line_MHz": 1.78}, "S6": {"Vzz_1e21_V_per_m2": 7.13, "asymmetry": 0.05, "isotope": "33S", "quadrupole_coupling_size_MHz": 12.0, "highest_NQR_line_MHz": 5.98}}}, "ground_state": {"method": "r²SCAN", "program": "our DFT code", "energy_above_hull_meV_per_atom": 29, "magnetic_order": "antiferromagnetic"}, "notes_on_the_results": {"notes": ["By Löwdin's projections, Co's d orbitals hold 7.54 electrons, and dxy + dx²−y² − (dxz + dyz)/2 − dz² is +0.22, with z along the axis of Vzz. These counts move charge from anions to cations, so they compare only between sites with like neighbours, and to about 0.03 electron. A positive imbalance makes Vzz more positive, but uneven p orbitals, which aren't counted, often outweigh it.", "The gradient at Ni1 and Ni2 is less sure than the known error says. In our repeats of gradients over 0.3 × 10²¹ V/m² that passed our other checks, our DFT code's and VASP's sizes differed by over a quarter at 17 of 48 sites of Ni and 12 of 44 of Ir, against 4% of all others.", "At Ba1, Ba2, Ba3, Ni1, Ni2, S1, S2, S3, S4, S5 and S6, a coarser mesh of k-points may change the gradient by up to a quarter, or by 0.04 × 10²¹ V/m² where it is small.", "Where the asymmetry is near 1, Vzz's sign and axis say little.", "The remaining notes are on the crystal's structure and ground state.", "In its magnetic order, a distortion strains the crystal by up to 0.3% and shifts atoms by up to 0.02 Å, which is averaged out in the structure that is given."]}, "run_times": {"this_property": ["Our DFT code, r²SCAN single point with electric field gradients, 2 runs (32 atoms, spin-polarised): 82 s (90 k-points) and 2.2 min (144 k-points) on 16 vCPUs (AMD EPYC).", "Our DFT code, r²SCAN single point (32 atoms, 192 k-points, spin-polarised): 35 min on 16 vCPUs (Intel Xeon).", "Together these used 10 vCPU-hours."]}}